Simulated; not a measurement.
{"series": "Wet etching of Si(OH)F₂–H, with 3 further water molecules", "what_changes": "the etchant", "about": "These values are gathered from the members' own records, and the series may have further members that aren't given here. A pair of members is compared in the methods that have both. The methods disagree on it if two put it in opposite orders, each by more than any stated margin, and it's otherwise too close to tell if one is within that margin. Signs are counted likewise. A percentage is null where the mean size is within the margin. Agreement between methods doesn't show that they're right.", "quantities": [{"quantity": "the free-energy barrier at 25 °C, in kJ/mol, as the largest rise from the separate reactants, their complex or an intermediate", "methods_and_checks": ["Each cluster is a free molecule, whose name gives the bond that breaks after a dash, or as atoms 1 and 2 of its SMILES, and one step's rate isn't a film's etch rate. The functionals' values are def2-TZVPD single points by PySCF 2.15.1, in SMD water unless another continuum is named, on B3LYP-D4's structures, which a learned potential proposed, and with B3LYP-D4's vibrations. Any CCSD(T) is Psi4 1.11's DLPNO, with MP2's correction to the basis limit and ωB97M-V's solvation. The separate reactants are the cluster alone, and the etchant with its waters, each at 1 mol/L but for water, which is pure. Every method's barrier is along the path whose top is the lowest found by ωB97M-V, though it may start from a minimum beside that path, and every method's highest free energy is on that same path, which needn't be the lowest by the other methods. These calculations missed their check against measurements. ωB97M-V's barriers are 13 kJ/mol (17%) off on average for molecules in water, and order 49 of 53 clearly different pairs rightly, but its differences are about as far off as the measured ones are large. Against films' etch rates it's 27 kJ/mol (30%) off for Si, Ge and their compounds, and 44 (54%) too low for metals' oxides. It orders only 24 of 35 clear pairs of films rightly, and wrongly makes nitride faster than silica in dilute HF, and Ge slower than Si in H₂O₂.", {"for": ["OH⁻"], "about": "Water's own path also runs in such a bath, so a barrier above water's doesn't mean that this etchant slows the step."}, {"for": ["H₂O₂, as an oxidant", "HO₂⁻, as an oxidant", "peracetic acid, as an oxidant"], "about": "In our oxidations by peroxides, ωB97M-V is on average 14 kJ/mol (about 12% of the barrier) above CCSD(T) at 100 highest saddles whose O–O is over 1.7 Å, by up to 49, but on average level with it at 292 shorter ones. So a barrier with a long O–O is probably too high, and its choice between two mechanisms with unlike O–O lengths is unreliable."}, {"for": ["H₂O₂, as an oxidant", "HO₂⁻, as an oxidant", "peracetic acid, as an oxidant"], "about": "The products' complex is the lowest oxidised form that was found, which may lie further steps beyond the last saddle."}], "members": [{"member": "water", "note": "Associative.", "ωB97M-V": 77.3, "PBE0-D3(BJ)": 67.7, "r²SCAN-D4": 52.9, "LC-ωPBE-D3(BJ)": 75.6, "CCSD(T)": 87.1, "ωB97M-V in C-PCM": 84.6}, {"member": "OH⁻", "note": "Associative.", "ωB97M-V": 74.1, "PBE0-D3(BJ)": 63.2, "r²SCAN-D4": 58.5, "LC-ωPBE-D3(BJ)": 75.2, "CCSD(T)": 80.7, "ωB97M-V in C-PCM": 74.6}, {"member": "HF", "note": "Associative.", "ωB97M-V": 63.7, "PBE0-D3(BJ)": 57.2, "r²SCAN-D4": 42.4, "LC-ωPBE-D3(BJ)": 66.0, "CCSD(T)": 69.3, "ωB97M-V in C-PCM": 68.3}, {"member": "F⁻", "note": "Associative.", "ωB97M-V": 98.5, "PBE0-D3(BJ)": 92.4, "r²SCAN-D4": 78.5, "LC-ωPBE-D3(BJ)": 94.9, "CCSD(T)": 110.9, "ωB97M-V in C-PCM": 106.9}, {"member": "HF₂⁻", "note": "Associative.", "ωB97M-V": 57.7, "PBE0-D3(BJ)": 46.8, "r²SCAN-D4": 39.6, "LC-ωPBE-D3(BJ)": 56.3, "CCSD(T)": 61.5, "ωB97M-V in C-PCM": 57.4}, {"member": "H₂O₂, as an oxidant", "note": "Oxidation in several steps.", "ωB97M-V": 95.0, "CCSD(T)": 100.1}, {"member": "HO₂⁻, as an oxidant", "note": "Oxidation in several steps. Its record lists a doubt.", "ωB97M-V": 83.0, "PBE0-D3(BJ)": 68.5, "r²SCAN-D4": 65.9, "LC-ωPBE-D3(BJ)": 102.8, "CCSD(T)": 76.0, "ωB97M-V in C-PCM": 84.0}, {"member": "peracetic acid, as an oxidant", "note": "Oxidation in several steps.", "ωB97M-V": 85.0, "LC-ωPBE-D3(BJ)": 101.8, "CCSD(T)": 84.2, "ωB97M-V in C-PCM": 88.9}]}, {"quantity": "the path's highest free energy above the separate reactants at 25 °C, in kJ/mol", "methods_and_checks": ["Each cluster is a free molecule, whose name gives the bond that breaks after a dash, or as atoms 1 and 2 of its SMILES, and one step's rate isn't a film's etch rate. The functionals' values are def2-TZVPD single points by PySCF 2.15.1, in SMD water unless another continuum is named, on B3LYP-D4's structures, which a learned potential proposed, and with B3LYP-D4's vibrations. Any CCSD(T) is Psi4 1.11's DLPNO, with MP2's correction to the basis limit and ωB97M-V's solvation. The separate reactants are the cluster alone, and the etchant with its waters, each at 1 mol/L but for water, which is pure. Every method's barrier is along the path whose top is the lowest found by ωB97M-V, though it may start from a minimum beside that path, and every method's highest free energy is on that same path, which needn't be the lowest by the other methods. These calculations missed their check against measurements. ωB97M-V's barriers are 13 kJ/mol (17%) off on average for molecules in water, and order 49 of 53 clearly different pairs rightly, but its differences are about as far off as the measured ones are large. Against films' etch rates it's 27 kJ/mol (30%) off for Si, Ge and their compounds, and 44 (54%) too low for metals' oxides. It orders only 24 of 35 clear pairs of films rightly, and wrongly makes nitride faster than silica in dilute HF, and Ge slower than Si in H₂O₂.", {"for": ["OH⁻"], "about": "Water's own path also runs in such a bath, so a barrier above water's doesn't mean that this etchant slows the step."}, {"for": ["H₂O₂, as an oxidant", "HO₂⁻, as an oxidant", "peracetic acid, as an oxidant"], "about": "In our oxidations by peroxides, ωB97M-V is on average 14 kJ/mol (about 12% of the barrier) above CCSD(T) at 100 highest saddles whose O–O is over 1.7 Å, by up to 49, but on average level with it at 292 shorter ones. So a barrier with a long O–O is probably too high, and its choice between two mechanisms with unlike O–O lengths is unreliable."}, {"for": ["H₂O₂, as an oxidant", "HO₂⁻, as an oxidant", "peracetic acid, as an oxidant"], "about": "The products' complex is the lowest oxidised form that was found, which may lie further steps beyond the last saddle."}], "members": [{"member": "water", "ωB97M-V": 77.3, "PBE0-D3(BJ)": 67.7, "r²SCAN-D4": 52.9, "LC-ωPBE-D3(BJ)": 75.6, "CCSD(T)": 87.1, "ωB97M-V in C-PCM": 84.6}, {"member": "OH⁻", "ωB97M-V": 18.6, "PBE0-D3(BJ)": 17.1, "r²SCAN-D4": 10.3, "LC-ωPBE-D3(BJ)": 25.2, "CCSD(T)": 27.8, "ωB97M-V in C-PCM": 14.8}, {"member": "HF", "ωB97M-V": 63.7, "PBE0-D3(BJ)": 57.2, "r²SCAN-D4": 42.4, "LC-ωPBE-D3(BJ)": 66.0, "CCSD(T)": 69.3, "ωB97M-V in C-PCM": 68.3}, {"member": "F⁻", "ωB97M-V": 84.9, "PBE0-D3(BJ)": 82.7, "r²SCAN-D4": 63.0, "LC-ωPBE-D3(BJ)": 88.2, "CCSD(T)": 100.8, "ωB97M-V in C-PCM": 87.3}, {"member": "HF₂⁻", "ωB97M-V": 49.3, "PBE0-D3(BJ)": 46.8, "r²SCAN-D4": 26.8, "LC-ωPBE-D3(BJ)": 56.3, "CCSD(T)": 61.1, "ωB97M-V in C-PCM": 48.0}, {"member": "H₂O₂, as an oxidant", "ωB97M-V": 95.0, "CCSD(T)": 100.1}, {"member": "HO₂⁻, as an oxidant", "ωB97M-V": 44.9, "PBE0-D3(BJ)": 34.5, "r²SCAN-D4": 28.7, "LC-ωPBE-D3(BJ)": 68.7, "CCSD(T)": 42.8, "ωB97M-V in C-PCM": 39.1}, {"member": "peracetic acid, as an oxidant", "ωB97M-V": 85.0, "LC-ωPBE-D3(BJ)": 101.8, "CCSD(T)": 84.2, "ωB97M-V in C-PCM": 88.9}]}, {"quantity": "the free energy of the whole reaction with the neutral reagent, between separate molecules with no explicit water at 25 °C, in kJ/mol", "methods_and_checks": ["Each cluster is a free molecule, whose name gives the bond that breaks after a dash, or as atoms 1 and 2 of its SMILES, and one step's rate isn't a film's etch rate. The functionals' values are def2-TZVPD single points by PySCF 2.15.1, in SMD water unless another continuum is named, on B3LYP-D4's structures, which a learned potential proposed, and with B3LYP-D4's vibrations. Any CCSD(T) is Psi4 1.11's DLPNO, with MP2's correction to the basis limit and ωB97M-V's solvation. The separate reactants are the cluster alone, and the etchant with its waters, each at 1 mol/L but for water, which is pure.", "Against eight measured equilibria, ωB97M-V's net reactions are 28 kJ/mol (109%) too favourable for the four in which HF replaces a borate's OH, and 6 (47%) off on average for the rest.", {"for": ["HF"], "about": "Against the NBS tables (Wagman et al., J. Phys. Chem. Ref. Data 11, Suppl. 2, 1982), ωB97M-V in SMD hydrates a lone HF 14 kJ/mol (43%) too weakly, and a water 4 kJ/mol (16%) too strongly, which by itself makes the side with HF too high."}], "members": [{"member": "water", "ωB97M-V": -86.0, "r²SCAN-D4": -93.8, "LC-ωPBE-D3(BJ)": -82.1, "CCSD(T)": -86.1, "ωB97M-V in C-PCM": -93.7}, {"member": "HF", "ωB97M-V": -105.9, "PBE0-D3(BJ)": -98.9, "r²SCAN-D4": -116.6, "LC-ωPBE-D3(BJ)": -100.0, "CCSD(T)": -108.5, "ωB97M-V in C-PCM": -110.9}, {"member": "H₂O₂, as an oxidant", "ωB97M-V": -443.5, "PBE0-D3(BJ)": -438.2, "r²SCAN-D4": -443.0, "LC-ωPBE-D3(BJ)": -444.1, "CCSD(T)": -456.4, "ωB97M-V in C-PCM": -441.3}, {"member": "peracetic acid, as an oxidant", "ωB97M-V": -446.9, "PBE0-D3(BJ)": -439.2, "r²SCAN-D4": -436.9, "LC-ωPBE-D3(BJ)": -448.5, "CCSD(T)": -457.0, "ωB97M-V in C-PCM": -442.7}]}]}